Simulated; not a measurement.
{"title": "Selective deposition: a molecule's loss from a full layer of pyridine on bare Pt(111), by H₂ [hydrogen]", "notation": "A star marks what is bound to the surface. Where an atom or a bond is called the face's, it may be the layer's.", "scope": "Only a few sorts of loss were searched, and “the by-product” is whatever leaves the layer. The co-reactant has to react within the layer. Any that splits elsewhere on the metal and diffuses in is left out. No other isomer of what leaves was searched.", "series": [{"series": "Selective deposition: a molecule's loss from a layer of pyridine on each surface, by H₂ [hydrogen]", "what_changes": "the surface"}, {"series": "Selective deposition: a molecule's loss from a layer of each inhibitor on bare Pt(111), by H₂ [hydrogen]", "what_changes": "the inhibitor"}, {"series": "Selective deposition: a molecule's loss from a layer of pyridine on bare Pt(111), by each co-reactant", "what_changes": "the co-reactant"}], "method": {"slab": "The slab was cut from the bulk crystal, with 4 atomic layers. The lowest 2 are held at the bulk's places. Its pattern was then repeated in a wider cell. It carries a layer of C₅H₄N from pyridine, held by C–Pt and N–Pt bonds (pyridine → C₅H₄N* + ½ H₂), with 7 in the cell, or 4.2 per nm². Learned potentials proposed that packing, and it's full by our own criterion. For each sort of loss up to three molecules were tried, from the half that the potential finds better held (or the nearest pairs, for a disulfide), and the easiest is given. A weaker one may go sooner, and the last ones later. For this record DFT relaxed all but the 50 held atoms of the slab's 170 (Pt₁₀₀C₃₅H₂₈N₇), in a periodic cell of 13.88 by 13.88 Å at 120° (1.67 nm²) that is 27.5 Å high.", "dft": "Plane-wave PAW DFT, with a cutoff of 570 eV (around which the plane waves fade out), a 2×2 mesh of k-points shifted from Γ by 0.5 and 0.5 of a step, Gaussian smearing of 0.2 eV and a dipole correction. Each gas is one molecule in a box, at the same cutoff. Structures were converged on r²SCAN+rVV10's own forces, to 0.03 eV/Å unless a doubt says otherwise, by our optimiser, in which a learned potential only chooses the next point. Each energy is then a single point with a search for lower electronic states, magnetic ones included. The values in optB88-vdW, rev-vdW-DF2 and RPBE are such single points on r²SCAN+rVV10's structures, and not those methods' own minima or saddles. RPBE has no dispersion term, so can put a state that dispersion binds, as it does a large adsorbed molecule, far too high.", "search_for_poses": "The bound state is the lowest unreacted one that the searches for reactions met, so only places near the reacting sites were tried.", "search_for_reactions": "The sorts of reaction were chosen by rule, from the molecule's groups and the face's sites. Each was searched with the potential PET-MAD (PET-MAD-S 1.6, learned from r²SCAN without spin), with D3(BJ) added, from many docked starts at a few sites of each kind, by climbing from half-made bonds and by driving them. DFT followed the likeliest paths of the likeliest sorts, going by their tops and by how firmly their products are held. A product is its own path's, and a lower one may lie at another site. A saddle has a negative curvature in DFT, and was followed down on both sides. No barrier was searched for between the gas, the bound state and a path's own start. A lower path, or another reaction altogether, may exist.", "warnings": "The optimiser's points go through the program's interface for dynamics, which can warn of a trajectory's energy whenever the search jumps to an unrelated structure. A real change of electronic state at a given structure shows against its single point, and is then listed as a doubt.", "states": "All of these are r²SCAN+rVV10's, unless a key names another method. An atom's number is its place in the cell, and a bonded neighbour is any atom within about 1.3 times the sum of the covalent radii, which at a saddle can be a mere contact. Energies count from the surface before the step, with any arriving gas far away. An imaginary wavenumber is from DFT's curvature along a direction that the optimiser's model gave, so its size is a lower limit. Where a molecule has no bound empty level, its LUMO is a state of its box. The dipole is the whole cell's, and is positive where its positive end is on top. Lists of vibrations hold the other atoms still, and so can give a smaller imaginary one. Positions are those of the molecule and the atoms that hold it, with the vacuum along +z."}, "known_errors": ["This method's transition states missed our check against measurements: r²SCAN+rVV10 put 18 of 19, mostly of small molecules on silicon and metals, lower against the gas than experiments do, and was off by 0.38 eV on average (76% of their mean size, or 3.7 decades in a rate at 250 °C), and rev-vdW-DF2 by 0.30 eV (59%). A second check judged r²SCAN+rVV10's mean errors by pass marks that we fixed beforehand. Its measurements are mostly of small molecules, and its desorptions mostly of weakly bound ones, near 200 K. The 55 free-energy barriers to desorption from metals were 22% off, mostly too high, which passes, but is no better than guessing one value for all (rev-vdW-DF2 was 30% off, mostly too low, and misses). Without Au and Ag r²SCAN+rVV10's error is 32%, which would miss. The 31 on bare oxides and graphite were 18% off, which passes (rev-vdW-DF2 was 29% off, and misses). The 20 prefactors of desorption were 1.5 decades off, mostly too high, which only just passes, but is no better than guessing one value for all. The 16 free-energy barriers to a first reaction on metals were 26% off, mostly too low, which misses (rev-vdW-DF2 was 26% off, mostly too low, and misses). The 14 free-energy barriers to a layer's decomposition on metals were 51% off, mostly too high, which misses, and is no better than guessing one value for all (rev-vdW-DF2 was 50% off, and misses). The worst was four times too high, in a perfect layer that left its fragments no free site, and 3 more layers gave no value. The 10 chances that a precursor reacts at a collision were 4.2 decades off, too high in 8, which misses, and is no better than guessing one value for all (rev-vdW-DF2 was 4.0 decades off, too high in 8, and misses). About half of those references are our estimates from the dose that saturates a face, whereas the calculation is for its best site. The 12 chances that H₂ or CH₄ reacts at a collision with a metal were 1.6 decades off, too high in 12, which passes (rev-vdW-DF2 was 1.0 decades off, too high in 10, and passes). The 43 full layers' densities were 27% off, which misses. On metals the outcome was right for 42 of 43 molecules that react on heating, and 18 of 27 that leave whole, which misses. Another 5 of its slowest cases hadn't ended. No rate was checked for a precursor of Mo, Ru or Hf, on a native oxide, or for any precursor on a layer.", "Outside the rates, energies are electronic ones, extrapolated to no smearing, with no zero-point, thermal or entropy terms and no spin–orbit coupling. They hold for this slab and coverage, and the slab's size wasn't varied for this case.", "The layer is one small, perfect patch, and its neighbours' rearranging adds noise to every energy. A molecule beside a gap, a step or an earlier loss may go much sooner. One that has made further bonds to the face or to its neighbours, which this layer leaves out, may go much later.", "These are calculated steps on ideal slabs, and no forecast of whether or where a film grows, even where the methods agree. A rule that we built on such steps called 22 of 50 published cases of selective deposition rightly (44%), where always saying “no selectivity” gets 25."], "doubts": ["Some of these results are doubtful; see the notes after them."], "binding": {"value": {"quantity": "adsorption energy, which is negative where it binds. With its sign turned it's the barrier to desorption, if none lies in the way of adsorption", "eV": {"r²SCAN+rVV10": -0.05, "optB88-vdW": -0.07, "rev-vdW-DF2": -0.04, "RPBE": 0.08}, "agreement": "The slab's 3 methods with dispersion agree on the sign, and span 0.03 eV, about a value near zero. RPBE, without dispersion, has the opposite sign to r²SCAN+rVV10."}, "held_by": "no bond or hydrogen bond, going by distances", "shortest_distances_Å": {"its H to the face's H": 2.43}, "states": {"the surface alone": {"bonded_neighbours_Å": {"H127": "C121 1.09", "H137": "C131 1.08"}, "bader_charges_e": {"H127": 0.01, "H137": 0.01}, "work_function_eV": 2.72, "dipole_e_Å": 2.88}, "the free molecule": {"bonded_neighbours_Å": {"H171": "H172 0.74", "H172": "H171 0.74"}, "bader_charges_e": {"H171": 0.0, "H172": 0.0}, "homo_lumo_gap_eV": {"r²SCAN+rVV10": 10.91}}, "the bound molecule": {"bonded_neighbours_Å": {"H127": "C121 1.08", "H137": "C131 1.08", "H171": "H172 0.74", "H172": "H171 0.74"}, "bader_charges_e": {"H127": 0.02, "H137": 0.02, "H171": -0.01, "H172": 0.01, "sum over the atoms from the gas": 0.0}, "work_function_eV": 2.73, "dipole_e_Å": 2.87}}, "vibrations": {"method": "r²SCAN+rVV10, harmonic, with imaginary wavenumbers written as negative", "moving_atoms": "H2", "zero_point_energy_less_the_reactants_eV": 0.05, "wavenumbers_per_cm": [4385, 280, 255, 160, 114, -63]}, "positions_Å": "C121 4.98 9.29 17.16; H127 4.78 8.80 18.11; C131 2.94 3.77 17.03; H137 2.94 4.38 17.93; H171 3.63 6.64 18.77; H172 4.22 6.40 18.38"}, "reactions": [{"sort": "the group's replacement by the co-reactant", "equation": "C₅H₄N* + H₂ → pyridine + H*", "reacting_bonds": {"where_the_path's_search_began": "at a Pt atom bonded to nine Pt, for the second molecule that was tried", "bonds_to_form": ["H172–C113"], "bonds_to_break": ["H171–H172"], "pairs_that_the_search_drew_together": ["H171–Pt78"], "bonds_free_to_break_or_stay": ["C113–Pt76", "N114–Pt91"]}, "outcome": "Two saddles were found on the path. The product has a lower form, which a learned potential found and DFT relaxed, and the way to it wasn't calculated.", "values": [{"quantity": "barrier, from the bound molecule to the highest saddle", "eV": {"r²SCAN+rVV10": 0.37, "optB88-vdW": 0.55, "rev-vdW-DF2": 0.44, "RPBE": 0.71}, "agreement": "The slab's 3 methods with dispersion span 0.18 eV, or 49% of r²SCAN+rVV10's value."}, {"quantity": "energy of the highest saddle, from the reactants apart", "eV": {"r²SCAN+rVV10": 0.32, "optB88-vdW": 0.49, "rev-vdW-DF2": 0.39, "RPBE": 0.79}, "agreement": "The slab's 3 methods with dispersion agree on the sign, and span 0.17 eV, or 53% of r²SCAN+rVV10's value. RPBE, without dispersion, has the same sign as r²SCAN+rVV10."}, {"quantity": "largest rise to a saddle on the path itself, between the two states that give it in r²SCAN+rVV10", "definition": "The energy of saddle 2 less that of intermediate 1. It's the path's largest rise from a minimum to a later saddle.", "eV": {"r²SCAN+rVV10": 0.62, "optB88-vdW": 0.52, "rev-vdW-DF2": 0.53, "RPBE": 0.5}, "agreement": "The slab's 3 methods with dispersion span 0.10 eV, or 16% of r²SCAN+rVV10's value."}, {"quantity": "reaction energy with all the products on the surface, from the reactants apart", "eV": {"r²SCAN+rVV10": -0.38, "optB88-vdW": -0.29, "rev-vdW-DF2": -0.29, "RPBE": -0.19}, "agreement": "The slab's 3 methods with dispersion agree on the sign, and span 0.09 eV, or 24% of r²SCAN+rVV10's value. RPBE, without dispersion, has the same sign as r²SCAN+rVV10."}, {"quantity": "reaction energy with the by-product in the gas, from the reactants apart", "eV": {"r²SCAN+rVV10": 0.77, "optB88-vdW": 0.75, "rev-vdW-DF2": 0.63, "RPBE": -0.83}, "agreement": "The slab's 3 methods with dispersion agree on the sign, and span 0.14 eV, or 18% of r²SCAN+rVV10's value. RPBE, without dispersion, has the opposite sign to r²SCAN+rVV10."}, {"quantity": "the same, with the product in its settled form", "eV": {"r²SCAN+rVV10": 0.66, "optB88-vdW": 0.67, "rev-vdW-DF2": 0.54, "RPBE": -0.93}, "agreement": "The slab's 3 methods with dispersion agree on the sign, and span 0.13 eV, or 20% of r²SCAN+rVV10's value. RPBE, without dispersion, has the opposite sign to r²SCAN+rVV10."}, {"quantity": "desorption energy of the by-product, which includes the surface's relaxation afterwards, with no barrier searched for", "eV": {"r²SCAN+rVV10": 1.14, "optB88-vdW": 1.04, "rev-vdW-DF2": 0.92, "RPBE": -0.63}, "agreement": "The slab's 3 methods with dispersion agree on the sign, and span 0.22 eV, or 19% of r²SCAN+rVV10's value. RPBE, without dispersion, has the opposite sign to r²SCAN+rVV10."}], "notes": ["Where two minima follow each other on the path, the saddle between them wasn't located. They can differ in conformation or in bonding."], "states": [{"state": "the path's start", "is": "a minimum", "energy_eV": 0.24, "lengths_Å": {"H172–C113": 2.73, "H171–H172": 0.76, "H171–Pt78": 2.29, "C113–Pt76": 1.96, "N114–Pt91": 2.05}}, {"state": "saddle 1", "is": "a saddle", "energy_eV": 0.32, "lengths_Å": {"H172–C113": 2.46, "H171–H172": 0.77, "H171–Pt78": 2.0, "C113–Pt76": 1.96, "N114–Pt91": 2.05}, "angles_deg": {"H171–H172–C113": 119, "Pt76–C113–H172": 103}, "imaginary_wavenumber_per_cm": 394, "bonded_neighbours_Å": {"Pt76": "C113 1.96, 9 Pt at 2.75 to 2.87", "Pt78": "9 Pt at 2.73 to 2.85", "Pt91": "N114 2.05, 9 Pt at 2.73 to 2.87", "C113": "N114 1.36, C112 1.40, Pt76 1.96", "N114": "C115 1.34, C113 1.36, Pt91 2.05", "H171": "H172 0.77", "H172": "H171 0.77"}, "bader_charges_e": {"Pt76": 0.09, "Pt78": -0.03, "Pt91": 0.18, "C113": 0.45, "N114": -1.25, "H171": 0.0, "H172": 0.01}, "work_function_eV": 2.69, "dipole_e_Å": 2.9}, {"state": "intermediate 1", "is": "a minimum", "energy_eV": -0.37, "lengths_Å": {"H172–C113": 2.43, "H171–H172": 2.06, "H171–Pt78": 1.8, "C113–Pt76": 1.97, "N114–Pt91": 2.04}, "bonded_neighbours_Å": {"Pt76": "C113 1.97, 9 Pt at 2.76 to 2.89", "Pt78": "H172 1.54, H171 1.80, 9 Pt at 2.76 to 2.90", "Pt91": "N114 2.04, 9 Pt at 2.73 to 2.88", "C113": "N114 1.35, C112 1.40, Pt76 1.97", "N114": "C115 1.34, C113 1.35, Pt91 2.04", "H171": "Pt78 1.80, Pt81 1.81, Pt95 1.87", "H172": "Pt78 1.54"}, "bader_charges_e": {"Pt76": 0.1, "Pt78": 0.01, "Pt91": 0.18, "C113": 0.46, "N114": -1.25, "H171": -0.02, "H172": -0.01}, "work_function_eV": 2.69, "dipole_e_Å": 2.91, "other_bonds_since_the_reactants": "Pt78–H172, Pt81–H171 and Pt95–H171 formed"}, {"state": "intermediate 2", "is": "a minimum", "energy_eV": -0.34, "lengths_Å": {"H172–C113": 2.34, "H171–H172": 1.88, "H171–Pt78": 1.74, "C113–Pt76": 1.97, "N114–Pt91": 2.05}, "other_bonds_since_the_reactants": "Pt78–H172 and Pt81–H171 formed"}, {"state": "saddle 2", "is": "a saddle", "energy_eV": 0.26, "lengths_Å": {"H172–C113": 1.26, "H171–H172": 2.36, "H171–Pt78": 1.72, "C113–Pt76": 2.13, "N114–Pt91": 2.04}, "angles_deg": {"H171–H172–C113": 152, "Pt76–C113–H172": 82}, "imaginary_wavenumber_per_cm": 152, "bonded_neighbours_Å": {"Pt76": "C113 2.13, 9 Pt at 2.75 to 2.91", "Pt78": "H171 1.72, H172 1.80, 9 Pt at 2.76 to 2.86", "Pt91": "N114 2.04, 9 Pt at 2.72 to 2.87", "C113": "H172 1.26, N114 1.39, C112 1.42, Pt76 2.13", "N114": "C115 1.33, C113 1.39, Pt91 2.04", "H171": "Pt78 1.72, Pt81 1.73", "H172": "C113 1.26, Pt78 1.80"}, "bader_charges_e": {"Pt76": 0.06, "Pt78": -0.05, "Pt91": 0.18, "C113": 0.34, "N114": -1.19, "H171": -0.04, "H172": 0.07}, "work_function_eV": 2.72, "dipole_e_Å": 2.88, "other_bonds_since_the_reactants": "Pt81–H171 formed"}, {"state": "the path's end", "is": "a minimum", "energy_eV": -0.38, "lengths_Å": {"H172–C113": 1.09, "H171–H172": 2.99, "H171–Pt78": 1.7, "C113–Pt76": 3.3, "N114–Pt91": 2.09}, "bonded_neighbours_Å": {"Pt76": "9 Pt at 2.71 to 2.78", "Pt78": "H171 1.70, 9 Pt at 2.76 to 2.85", "Pt91": "N114 2.09, 9 Pt at 2.73 to 2.90", "C113": "H172 1.09, N114 1.35, C112 1.38", "N114": "C115 1.34, C113 1.35, Pt91 2.09", "H171": "Pt78 1.70, Pt81 1.77", "H172": "C113 1.09"}, "bader_charges_e": {"Pt76": -0.08, "Pt78": -0.07, "Pt91": 0.17, "C113": 0.51, "N114": -1.22, "H171": -0.04, "H172": 0.11}, "work_function_eV": 2.6, "dipole_e_Å": 2.99, "other_bonds_since_the_reactants": "Pt81–H171 formed"}, {"state": "the surface after the step", "is": "a minimum", "lengths_Å": {"H171–Pt78": 1.7}, "bonded_neighbours_Å": {"Pt76": "9 Pt at 2.71 to 2.81", "Pt78": "H171 1.70, 9 Pt at 2.71 to 2.85", "Pt91": "9 Pt at 2.69 to 2.82", "H171": "Pt78 1.70, Pt81 1.77"}, "bader_charges_e": {"Pt76": -0.07, "Pt78": -0.06, "Pt91": -0.07, "H171": -0.04}, "work_function_eV": 2.9, "dipole_e_Å": 2.71, "other_bonds_since_the_reactants": "Pt81–H171 formed"}, {"state": "the leaving gas", "is": "a molecule of C₅H₅N", "lengths_Å": {"H172–C113": 1.09}, "bonded_neighbours_Å": {"C113": "H172 1.09, N114 1.33, C112 1.39", "N114": "C115 1.33, C113 1.33", "H172": "C113 1.09"}, "bader_charges_e": {"C113": 0.58, "N114": -1.24, "H172": 0.02}, "homo_lumo_gap_eV": {"r²SCAN+rVV10": 4.56}}, {"state": "the settled product", "bonded_neighbours_Å": {"Pt76": "H171 1.82, 9 Pt at 2.70 to 2.84", "Pt78": "H171 1.83, 9 Pt at 2.73 to 2.84", "Pt91": "9 Pt at 2.70 to 2.81", "H171": "Pt76 1.82, Pt78 1.83, Pt77 1.92"}, "bader_charges_e": {"Pt76": -0.03, "Pt78": -0.06, "Pt91": -0.07, "H171": -0.07}, "work_function_eV": 2.9, "dipole_e_Å": 2.71}], "vibrations_at_its_top": {"method": "r²SCAN+rVV10, harmonic, with imaginary wavenumbers written as negative", "moving_atoms": "C5H6NPt", "zero_point_energy_less_the_reactants_eV": 0.08, "wavenumbers_per_cm": [3835, 3184, 3181, 3168, 3146, 1584, 1559, 1449, 1429, 1304, 1265, 1163, 1125, 1076, 1054, 1023, 989, 953, 878, 754, 729, 698, 665, 658, 537, 485, 422, 379, 300, 276, 271, 203, 150, 113, 108, 104, 101, 73, -400]}, "positions_Å": {"saddle 1": "Pt76 0.05 6.39 12.90; Pt78 2.87 6.36 12.81; Pt91 1.41 8.81 12.88; C111 0.58 6.88 17.13; C112 0.29 6.26 15.93; C113 0.43 6.97 14.74; N114 0.93 8.23 14.78; C115 1.18 8.86 15.93; C116 1.00 8.22 17.14; H117 0.47 6.34 18.07; H118 -0.05 5.23 15.89; H119 1.55 9.88 15.85; H120 1.21 8.74 18.07; H171 3.32 6.65 14.73; H172 2.75 6.25 15.07", "the surface after the step": "Pt76 0.06 6.39 12.77; Pt78 2.77 6.41 12.88; Pt81 5.56 6.46 12.95; Pt91 1.38 8.77 12.80; H171 4.10 6.32 13.93"}}], "rates": {"about": "Rates are by transition-state theory, from each named method's energies on r²SCAN+rVV10's structures, with a value for each temperature. The spread is the range of the methods' logarithms. rev-vdW-DF2 and optB88-vdW are close kin, so their agreement shows little. Gases are ideal, with their translation, rigid rotation, symmetry number and spin. Calculated vibrations are r²SCAN+rVV10's harmonic ones, of the whole molecule and of the surface's light atoms that it engages. A small imaginary one counts as real, and any under 50 cm⁻¹ is raised to that. Every site is taken to cover 0.2 nm², to match the calculated one, to ignore its neighbours and to trap each molecule that strikes it while it's empty. Desorption follows from that by detailed balance. “At once” marks a constant over kT/h, about 10¹³ s⁻¹, where this theory fails and no spread is given. A reaction's rate is how fast an unreacted site is converted for good, if that were its only reaction. A layer's group that leaves as a molecule counts as lost only once it's in the gas. The rate includes the wait for a molecule, so it can't exceed the collisions, and methods that all reach that limit may still differ on the barrier. Tunnelling, other conformers and a weakly bound molecule's free gliding are left out, so the spread isn't the whole error. These are single steps on an ideal face, and not rates of growth.", "celsius": [150, 250, 350, 450], "gas_pressure_Pa": 10, "log10_collisions_with_a_site_per_second": [5.3, 5.2, 5.2, 5.1], "the_whole_molecule": {"vibrations": "calculated", "entropy_of_adsorption_J_per_mol_K_at_250_C_and_1_bar": -68, "desorption": {"log10_prefactor_per_second_at_250_C": 12.6, "log10_rate_constant_per_second": {"r²SCAN+rVV10": ["at once", 13.0, 12.9, 12.8], "rev-vdW-DF2": ["at once", 13.0, 12.9, 12.9], "optB88-vdW": [12.9, 12.8, 12.8, 12.7], "spread": [null, 0.2, 0.1, 0.2]}}, "log10_share_of_sites_taken_if_it_did_not_react": {"r²SCAN+rVV10": [-7.8, -7.7, -7.7, -7.7], "rev-vdW-DF2": [-7.9, -7.8, -7.8, -7.7], "optB88-vdW": [-7.6, -7.6, -7.6, -7.6], "spread": [0.3, 0.2, 0.2, 0.1]}}, "reactions": [{"equation": "C₅H₄N* + H₂ → pyridine + H*", "vibrations": "calculated", "over_its_transition_state_from_the_bound_molecule": {"log10_prefactor_per_second_at_250_C": 10.9, "arrhenius_activation_energy_eV_at_250_C": {"r²SCAN+rVV10": 0.36, "rev-vdW-DF2": 0.43, "optB88-vdW": 0.54}, "log10_rate_constant_per_second": {"r²SCAN+rVV10": [6.6, 7.4, 8.0, 8.4], "rev-vdW-DF2": [5.8, 6.8, 7.4, 7.9], "optB88-vdW": [4.4, 5.7, 6.5, 7.1], "spread": [2.2, 1.7, 1.5, 1.3]}}, "log10_reverse_rate_constant_per_second": {"r²SCAN+rVV10": [5.5, 6.9, 7.9, 8.6], "rev-vdW-DF2": [5.7, 7.1, 8.0, 8.8], "optB88-vdW": [4.5, 6.1, 7.3, 8.1], "spread": [1.2, 1.0, 0.7, 0.7]}, "desorption_of_its_by_product": {"log10_prefactor_per_second_at_250_C": 17.2, "arrhenius_activation_energy_eV_at_250_C": {"r²SCAN+rVV10": 1.04, "rev-vdW-DF2": 0.82, "optB88-vdW": 0.93}, "log10_rate_constant_per_second": {"r²SCAN+rVV10": [4.8, 7.1, 8.7, 9.9], "rev-vdW-DF2": [7.4, 9.3, 10.5, 11.4], "optB88-vdW": [6.0, 8.2, 9.6, 10.6], "spread": [2.6, 2.2, 1.8, 1.5]}}, "log10_chance_that_a_colliding_molecule_reacts_before_it_leaves": {"r²SCAN+rVV10": [-7.3, -5.7, -5.0, -4.5], "rev-vdW-DF2": [-7.3, -6.3, -5.5, -5.0], "optB88-vdW": [-8.4, -7.2, -6.3, -5.6], "spread": [1.1, 1.5, 1.3, 1.1]}, "log10_rate_per_site_per_second": {"r²SCAN+rVV10": [-2.0, -0.5, 0.2, 0.7], "rev-vdW-DF2": [-2.1, -1.1, -0.3, 0.2], "optB88-vdW": [-3.2, -1.9, -1.1, -0.5], "spread": [1.2, 1.4, 1.3, 1.2]}}]}, "notes_on_the_results": {"doubts": ["The layer is crowded, in that its weakest molecule gains 0.6 eV less than a lone one in r²SCAN+rVV10. Any one molecule's loss can relieve that, so a fast loss may only thin the layer."]}, "run_times": ["r²SCAN+rVV10 relaxation, with the learned potential PET-MAD choosing the steps, 6 runs (161 to 172 atoms): 315 to 998 s each on 16 vCPUs (AMD EPYC, Intel Xeon).", "r²SCAN+rVV10 single point, with a search for lower electronic states, 12 runs (161 to 172 atoms): 1,907 to 8,775 s each on 16 vCPUs (AMD EPYC, Intel Xeon).", "r²SCAN+rVV10 relaxation of a molecule in the DFT code, with the learned potential PET-MAD choosing the steps, 2 runs (2 to 11 atoms): 11 to 66 s each on 8 vCPUs (AMD EPYC, Intel Xeon).", "r²SCAN+rVV10 single point of a molecule in the DFT code, with a search for lower electronic states, 2 runs (2 to 11 atoms): 14 to 32 s each on 8 vCPUs (AMD EPYC).", "search for the step's paths with the learned potential PET-MAD and D3(BJ) (172 atoms): 5,156 s on 32 vCPUs (Intel Xeon).", "r²SCAN+rVV10 search for saddles and their ends in the DFT code, with the learned potential PET-MAD choosing the steps, 3 runs (172 atoms): 3,818 to 12,618 s each on 16 vCPUs (AMD EPYC, Intel Xeon).", "anneals by molecular dynamics, and relaxations with a learned potential, and not DFT (161 atoms): 47 s on one shared H100.", "rev-vdW-DF2 single point, with a search for lower electronic states, 2 runs (161 to 170 atoms): 966 to 1,181 s each on 16 vCPUs (AMD EPYC).", "optB88-vdW single point, with a search for lower electronic states, 2 runs (161 to 170 atoms): 959 to 1,369 s each on 16 vCPUs (AMD EPYC, Intel Xeon).", "RPBE single point, with a search for lower electronic states, 2 runs (161 to 170 atoms): 1,330 to 3,082 s each on 16 vCPUs (Intel Xeon).", "rev-vdW-DF2 single point of a molecule in the DFT code, with a search for lower electronic states, 2 runs (2 to 11 atoms): 11 to 39 s each on 8 vCPUs (AMD EPYC, Intel Xeon).", "optB88-vdW single point of a molecule in the DFT code, with a search for lower electronic states, 2 runs (2 to 11 atoms): 9 to 41 s each on 8 vCPUs (AMD EPYC, Intel Xeon).", "RPBE single point of a molecule in the DFT code, with a search for lower electronic states, 2 runs (2 to 11 atoms): 6 to 23 s each on 8 vCPUs (AMD EPYC, Intel Xeon).", "rev-vdW-DF2 single points on 6 structures in the DFT code, with a search for lower electronic states (172 atoms): 10,782 s on 16 vCPUs (Intel Xeon).", "optB88-vdW single points on 6 structures in the DFT code, with a search for lower electronic states (172 atoms): 22,510 s on 16 vCPUs (Intel Xeon).", "RPBE single points on 6 structures in the DFT code, with a search for lower electronic states (172 atoms): 6,181 s on 16 vCPUs (AMD EPYC).", "r²SCAN+rVV10 force constants by finite differences in the DFT code, 6 runs (161 to 172 atoms): 667 to 20,772 s each on 16 vCPUs (AMD EPYC, Intel Xeon).", "r²SCAN+rVV10 force constants by finite differences in the DFT code, 2 runs (2 to 11 atoms): 23 to 250 s each on 8 vCPUs (AMD EPYC)."]}